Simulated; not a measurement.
{"material": "amorphous Sn₅₄Zr₂₉Zn₁₀Ga₇ oxide", "family": "amorphous oxide semiconductors", "design": {"base": "Sn", "second": "Zr", "second_percent": 29, "third": "Zn", "third_percent": 10, "fourth": "Ga", "fourth_percent": 7}, "nominal_atomic_percent": {"Ga": 2.44, "O": 65.1, "Sn": 18.85, "Zn": 3.49, "Zr": 10.12}, "method": "One cell of this glass, which learned potentials quenched from the melt and DFT then relaxed. One cell's values scatter about the glass's. Springs kept the hot anions from pairing. So fast a quench leaves more disorder than a real glass has, and the composition may really crystallise or unmix. VASP then calculated the cells in r²SCAN+rVV10 at one k-point, without spin. A cell counts as relaxed if no force is over 0.15 eV/Å. A learned potential proposes how the ions follow a strain or a field, and directions in which it slides are pinned. That can leave one cell's modulus a fifth too high. The moduli are Voigt's averages, an upper bound. Neighbours are counted within 1.32 times the cation's usual distance to its three nearest anions, and their means are over the cations. The mean bond length averages each kind of bond's median. The formation energy is from the elements' crystals and molecules, whose runs had their own cutoff and k-meshes, with no correction. The electrons' responses are plain r²SCAN's. The spectrum is of independent electrons on a finer mesh, with the empty bands raised by HSE06's shift. Tauc's line is fitted where α is 30,000 to 200,000 per cm, and no gap is given where it ends well below the cells' lowest transitions. The index is at 633 nm, from ε∞ in a finite field, with that spectrum's dispersion.", "check_against_measurements": {"summary": "Against measurements on dense films and bulk glasses of oxides and oxynitrides, this method's mean error, and its root-mean-square error in a change, were: density 1% low and 5% (45 cases); Young's modulus 18% low and 21% (29 cases); index 1% high and 3% (34 cases); dielectric constant κ 3% low and 37% (76 cases); Tauc gap 13% low and 23% (31 cases, and 1 with no value). Over amorphous materials of all sorts, they were 1% high and 2% for 50 bond lengths, and 1% high and 13% for 53 coordination numbers. No formation energy or thermal conductivity was compared.", "properties": {"density": {"bar": "met", "least_change_taken_as_resolved": "12%"}, "Young's modulus": {"bar": "missed, with an error in a change of 21% (23% among films), against a bar of 11% and 64% for predicting no change", "least_change_taken_as_resolved": "26%"}, "refractive index": {"bar": "missed, with an error in a change of 4.1% among films, against a bar of 3.5% and 19% for predicting no change", "least_change_taken_as_resolved": "7%"}, "dielectric constant κ": {"bar": "missed, with an error in a change of 37% (45% among films), against a bar of 15% and 90% for predicting no change", "least_change_taken_as_resolved": "57%"}, "mean bond length": {"bar": "missed, with an error in a change of 2.7% among films, against a bar of 2% and 22% for predicting no change", "least_change_taken_as_resolved": "4%"}, "mean coordination number": {"bar": "missed, with an error in a change of 13% (15% among films), against a bar of 10% and 69% for predicting no change", "least_change_taken_as_resolved": "17%"}}}, "atoms_in_the_cell": {"Ga": 2, "O": 65, "Sn": 19, "Zn": 4, "Zr": 10}, "density_g_per_cm3": 6.131, "youngs_modulus_gpa": 135.488, "mean_coordination": 5.771, "mean_bond_length_angstrom": 2.078, "formation_energy_ev_per_atom": -2.308, "bulk_modulus_gpa": 102.705, "shear_modulus_gpa": 52.92, "failures": [], "structure_from_the_learned_potential": {"cubic_cell_side_angstrom": 10.813, "positions_angstrom": {"Ga": [[2.989, 0.561, 9.483], [0.804, 4.876, 8.529]], "O": [[4.782, 10.427, 1.218], [4.919, 4.405, 7.882], [0.182, 10.585, 0.223], [6.609, 8.728, 6.448], [2.222, 1.981, 10.43], [2.532, 5.554, 1.537], [5.27, 6.281, 5.504], [6.053, 1.473, 2.329], [8.603, 9.127, 7.861], [0.789, 3.176, 7.983], [3.428, 0.526, 4.196], [10.201, 5.207, 1.955], [2.96, 5.337, 4.229], [7.504, 3.072, 8.339], [8.299, 0.223, 9.978], [0.079, 7.961, 0.321], [10.18, 5.763, 9.311], [3.102, 8.234, 1.73], [6.71, 2.332, 10.626], [8.6, 7.8, 9.804], [0.357, 8.652, 8.407], [10.066, 8.422, 5.804], [2.692, 8.286, 5.532], [4.702, 7.744, 7.806], [8.786, 7.564, 2.104], [3.956, 2.869, 1.881], [0.401, 9.137, 3.024], [7.176, 5.096, 3.436], [6.893, 4.356, 6.133], [1.862, 0.424, 2.075], [7.533, 10.207, 1.841], [2.735, 9.723, 10.316], [7.882, 0.716, 7.205], [4.15, 6.827, 10.416], [0.797, 6.648, 3.849], [7.998, 3.044, 2.078], [6.065, 7.728, 1.019], [6.354, 6.216, 9.14], [7.869, 5.238, 0.352], [0.957, 0.815, 5.515], [5.188, 8.179, 3.66], [10.474, 0.29, 8.405], [4.788, 4.165, 10.373], [2.36, 5.014, 9.514], [1.267, 3.323, 1.527], [3.018, 5.606, 6.888], [7.011, 0.515, 4.829], [5.923, 9.436, 9.819], [0.459, 5.963, 6.906], [9.899, 2.567, 10.268], [5.146, 5.274, 1.97], [5.301, 3.082, 4.452], [0.204, 3.729, 4.235], [9.231, 5.891, 4.71], [4.554, 10.171, 6.342], [4.764, 1.08, 9.628], [9.346, 10.588, 4.305], [2.689, 3.014, 5.845], [7.987, 6.609, 7.14], [5.211, 2.185, 6.898], [8.4, 2.657, 4.405], [2.477, 0.504, 7.743], [9.457, 2.653, 6.677], [10.133, 1.355, 2.402], [7.864, 8.149, 4.404]], "Sn": [[3.938, 0.952, 2.418], [9.888, 7.725, 3.882], [5.934, 5.838, 0.252], [3.977, 6.034, 8.595], [4.376, 8.729, 0.202], [7.259, 6.143, 5.218], [0.475, 1.684, 0.709], [9.47, 6.51, 0.379], [2.918, 3.904, 0.397], [5.914, 3.539, 2.635], [5.537, 2.79, 8.974], [1.876, 6.531, 5.56], [6.933, 8.447, 2.633], [0.44, 0.221, 3.68], [9.163, 1.737, 8.504], [4.701, 8.314, 5.745], [1.288, 4.868, 2.896], [9.052, 4.291, 3.408], [0.615, 2.797, 6.064]], "Zn": [[8.32, 3.353, 0.203], [7.371, 4.968, 7.992], [0.971, 10.199, 7.318], [3.875, 6.666, 2.756]], "Zr": [[6.775, 8.161, 8.428], [9.885, 7.312, 7.662], [3.653, 0.995, 6.108], [8.049, 1.024, 3.147], [1.401, 9.138, 1.175], [6.505, 0.376, 0.164], [8.204, 9.892, 5.964], [9.785, 9.595, 9.712], [4.393, 4.247, 5.852], [7.258, 2.306, 6.033]]}}, "structure_relaxed_by_dft": {"cubic_cell_side_angstrom": 10.767, "positions_angstrom": {"Ga": [[2.986, 0.516, 9.434], [0.812, 4.815, 8.507]], "O": [[4.77, 10.302, 1.349], [4.792, 4.29, 7.813], [0.061, 10.501, 0.34], [6.458, 8.998, 6.504], [2.166, 1.966, 10.281], [2.557, 5.503, 1.489], [5.257, 6.33, 5.509], [6.017, 1.385, 2.483], [8.576, 9.092, 7.832], [0.711, 3.042, 8.023], [2.67, 1.032, 4.122], [10.16, 5.149, 1.894], [2.941, 5.35, 4.237], [7.535, 3.089, 8.353], [8.171, 0.064, 10.048], [0.03, 7.903, 0.342], [10.124, 5.68, 9.28], [3.067, 8.146, 1.757], [6.631, 2.309, 10.653], [8.563, 7.701, 9.706], [0.361, 8.577, 8.363], [10.086, 8.342, 5.816], [2.636, 8.335, 5.578], [4.657, 7.794, 7.727], [8.737, 7.512, 2.134], [3.994, 2.736, 1.769], [0.523, 9.135, 3.1], [7.113, 4.996, 3.439], [6.743, 4.337, 6.092], [1.93, 0.334, 1.883], [7.511, 10.144, 1.914], [2.691, 9.646, 10.269], [8.276, 0.828, 7.153], [4.101, 6.783, 10.363], [0.78, 6.634, 3.801], [7.987, 2.962, 2.075], [6.054, 7.658, 1.009], [6.238, 6.189, 9.051], [7.815, 5.192, 0.325], [0.641, 0.858, 5.703], [5.172, 8.032, 3.604], [10.579, 0.337, 8.526], [4.783, 4.14, 10.292], [2.375, 4.942, 9.443], [1.314, 3.271, 1.539], [2.99, 5.667, 6.85], [7.09, 0.549, 4.911], [5.827, 9.381, 9.805], [0.421, 5.834, 6.867], [9.885, 2.555, 10.293], [5.117, 5.173, 1.959], [5.064, 3.003, 4.43], [0.238, 3.752, 4.184], [9.188, 5.873, 4.638], [4.486, 10.326, 5.214], [4.741, 1.051, 9.638], [9.371, 10.424, 4.231], [2.676, 3.034, 5.964], [7.89, 6.633, 7.071], [5.327, 1.96, 6.96], [8.4, 2.649, 4.418], [2.712, 0.273, 7.614], [9.425, 3.073, 6.626], [10.213, 1.389, 2.516], [7.786, 8.126, 4.458]], "Sn": [[3.872, 0.884, 2.531], [9.855, 7.775, 3.882], [5.888, 5.785, 0.245], [3.999, 6.019, 8.53], [4.322, 8.661, 0.242], [7.236, 6.11, 5.166], [0.516, 1.628, 0.742], [9.412, 6.451, 0.383], [2.931, 3.826, 0.365], [5.866, 3.433, 2.639], [5.553, 2.735, 8.94], [1.807, 6.576, 5.546], [6.9, 8.392, 2.634], [0.641, 0.284, 3.75], [9.524, 1.998, 8.366], [4.671, 8.386, 5.645], [1.294, 4.868, 2.839], [9.022, 4.255, 3.367], [0.627, 2.897, 5.999]], "Zn": [[8.262, 3.295, 0.184], [7.335, 4.964, 7.943], [0.984, 10.135, 7.289], [3.885, 6.595, 2.751]], "Zr": [[6.709, 8.187, 8.389], [9.823, 7.245, 7.691], [3.668, 1.095, 6.038], [8.106, 0.977, 3.184], [1.383, 9.076, 1.192], [6.447, 0.343, 0.225], [8.253, 9.89, 5.954], [9.7, 9.579, 9.702], [4.386, 4.371, 5.769], [7.33, 2.31, 6.093]]}}, "run_times": ["melt and quench on the learned potential PET-MAD-S 1.6 (with VASP's single points, to correct its pressure), 6 runs (98 to 101 atoms): 2,233 to 5,938 s each on 16 vCPUs (AMD EPYC, Intel Xeon).", "r²SCAN+rVV10 relaxation in VASP, 6 runs (98 to 101 atoms): 676 to 4,935 s each on 16 vCPUs (AMD EPYC, Intel Xeon).", "r²SCAN response to a field in VASP, 4 runs (98 to 100 atoms): 1,767 to 2,994 s each on 16 vCPUs (AMD EPYC, Intel Xeon).", "r²SCAN+rVV10 force constants in VASP, 4 runs (98 to 100 atoms): 1,335 to 2,297 s each on 16 vCPUs (AMD EPYC, Intel Xeon).", "r²SCAN+rVV10 elastic constants in VASP, 6 runs (98 to 101 atoms): 2,345 to 6,562 s each on 16 vCPUs (AMD EPYC, Intel Xeon).", "HSE06 levels in VASP, 4 runs (98 to 100 atoms): 290 to 382 s each on 16 vCPUs (AMD EPYC, Intel Xeon).", "r²SCAN optical spectrum in VASP, 4 runs (98 to 100 atoms): 1,116 to 2,554 s each on 16 vCPUs (AMD EPYC, Intel Xeon)."]}